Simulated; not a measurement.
{"formula": "RbCeHgSe3", "space_group": "Cmcm", "property": "refractive index and optical absorption", "method": {"name": "r²SCAN+rVV10 by independent particles, moved to HSE06's gap, without excitons, local fields, phonons or spin–orbit coupling", "program": "dft", "known_error": "We have no test on magnets, and in our tests on 54 other crystals with direct gaps over 1.2 eV, it missed the refractive index measured below the gap by 3% on average."}, "notes": ["Spin–orbit coupling, which is left out, splits a partly filled f shell, and may change the gap and this spectrum markedly.", "The onsets share the error of HSE06's gap. We have no test on such magnets, and in our tests on 44 magnetic insulators of 3d metals HSE06 missed the measured gap by 0.7 eV on average.", "The remaining notes are on the crystal's structure and ground state.", "r²SCAN leaves the 4f electron of trivalent Ce at the Fermi level, which can make an insulator a metal. A partly filled 4f shell has several states in r²SCAN, and a calculation can end in one that is up to 0.1 eV per atom above the lowest.", "Beside the open 4f shell of trivalent Ce, Eu or Yb, the gap in r²SCAN+rVV10 usually opens at the 4f levels, and was 4 to 8 times too narrow in our tests on five oxides.", "r²SCAN+rVV10 can choose the wrong magnetic order, or give one to a crystal that really has none."], "caution": "Some of these results are doubtful; see the notes after them.", "structure": {"cell": {"a": 4.37, "b": 14.964, "c": 11.31}, "sites": [["Rb", "4c", 0, 0.2542, 0.25], ["Ce", "4a", 0, 0, 0], ["Hg", "4c", 0, 0.5437, 0.25], ["Se", "4c", 0, 0.9314, 0.25], ["Se", "8f", 0, 0.3681, 0.5513]], "relaxed_in": "r²SCAN+rVV10", "starting_structure": "a calculated one, made by putting other elements into a structure from the Materials Project or the Crystallography Open Database and relaxing it with the learned potential PET-OMat"}, "values": {"refractive_index_at_long_wavelengths": 2.25, "electronic_permittivity": 5.07, "refractive_index_at_589_nm": 2.35, "refractive_index_at_589_nm_by_polarisation": {"along a": 2.37, "along b": 2.26, "along c": 2.42}, "birefringence_at_long_wavelengths": 0.132, "birefringence_at_589_nm": 0.153, "abbe_number": null, "onset_of_direct_absorption_at_1_per_μm_eV": 2.91, "onset_above_band_gap_eV": 0.62, "onset_of_direct_absorption_at_10_per_μm_eV": 4.09, "direct_absorption_at_589_nm_per_μm": 0, "efficiency_of_an_ideal_solar_cell_0.5_μm_thick_by_direct_absorption_percent": 2.3}, "ground_state": {"method": "r²SCAN+rVV10", "program": "dft", "energy_above_hull_meV_per_atom": 0, "magnetic_order": "antiferromagnetic", "kind_of_order_is_decided_in_this_method": false}, "notes_on_the_results": {"notes": ["Every transition is moved up by 1.78 eV, which makes the least direct gap 2.29 eV, as in HSE06. That is also its band gap.", "The transition across r²SCAN+rVV10's least direct gap, at Γ, is forbidden or nearly so: its Kane energy 2|p|²/m is under 0.01 eV. The first transition at that point whose mean Kane energy is 1 eV or more lies 1.29 eV higher.", "Direct absorption that is under 1 per μm, but can still matter in a thick piece, begins at the least direct gap of 2.29 eV.", "Some polarisation reaches 1 per μm at 2.88 eV, but from 3.00 to 3.39 eV none does, and only at 3.55 eV do they all. By axis, it is first reached at 2.88 eV along a, 3.52 eV along b and 3.50 eV along c. In between, the strongest absorption falls back to 0.08 per μm, at 3.19 eV.", "Up to 9 eV, the mean ε₂, smoothed by 0.1 eV, has peaks of 8.3 at 5.3 eV, 8.3 at 6.0 eV and 6.2 at 8.6 eV.", "The mean index rises by 0.0810 from 656 to 486 nm, for an Abbe number of 16.7, which doesn't count, since the crystal absorbs at or near those wavelengths.", "Sunlight (AM1.5G) offers 9.1 mA/cm² above the band gap of 2.29 eV, of which a film 500 nm thick on a mirror, with no reflection at its front, absorbs 1.3. With only the radiative loss of a perfect absorber with that gap, a film's efficiency would be 2.3%. That is as uncertain as the absorption near the edge.", "The shift exceeds the gap that it corrects, so the strength of the absorption near the edge is uncertain. Where that absorption is strong, the index is uncertain too, even at long wavelengths. In a magnet one shift for all transitions is crude, and those within an ion's own shell, which colour many such crystals, are missing. If p, d or f levels of Hg form a band edge, spin–orbit coupling mixes them, which can brighten a weak or forbidden transition, though not one that parity forbids, and can shrink the spread between polarisations. r²SCAN+rVV10 misplaces the f levels of Ce, so the transitions from or to them are unreliable.", "A weaker band lies below the main absorption, and the onset at 1 per μm may be either's.", "The remaining notes are on the crystal's structure and ground state.", "The magnetic order is undecided, since the lowest states are too close to rank with confidence."]}, "run_times": {"this_property": ["HSE06 single point with band energies (12 atoms, 24 k-points, bands at 4 k-points, spin-polarised): 8.4 min on 16 vCPUs (Intel Xeon).", "r²SCAN+rVV10 single point with independent-particle optics, 2 runs (12 atoms, 120 k-points, spin-polarised): 2.1 min (1 k-point for the optics, 44 empty bands) and 7.3 min (89 empty bands, k·p interpolation between the k-points) on 16 vCPUs.", "Together these used 4.8 vCPU-hours."]}}